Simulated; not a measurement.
{"property": "core-level binding energies and their shifts (XPS)", "surface": "bare Si₀.₅Ge₀.₅(100), with buckled dimers (p(2×2))", "species": "SiH3(NSi2H6) (trisilylamine), adsorbed whole. Its N is bonded to 1 Si of the surface.", "structure_from": "r²SCAN+rVV10 in our DFT code relaxed it, after a search with a learned potential. It's the lowest structure found in which the adsorbate stays whole, but the search also met a lower product of a reaction. In that functional it lies at -1.03 eV from the clean slab and the free adsorbate.", "series": ["Core levels after adsorption of the monoaminosilanes on bare Si₀.₅Ge₀.₅(100), with buckled dimers (p(2×2)), changing the amino group", "Core levels after adsorption of SiH3(NSi2H6) on the bare (100) faces of group IV, changing the crystal", "Core levels after adsorption of SiH3(NSi2H6) on Si₀.₅Ge₀.₅(100), changing how the surface is ended"], "slab": "The slab was cut from the bulk crystal, with 7 atomic layers and an H-capped back. The lowest 2 layers and their H are held. Here its cell has 31 Si, 28 Ge, 25 H and N in all, on 1.22 nm², which makes 0.82 of the added species per nm². The alloy is one random arrangement, with each layer half Ge and every dimer Si–Ge, whereas Ge gathers at a real face.", "definition": "A binding energy is the energy that takes one electron out of that atom's core shell, with the other electrons relaxed and the nuclei held, as in the main line of an X-ray photoelectron spectrum (XPS). It counts from the clean face's vacuum level, with the substrate's own lines held where they are on the clean face, as spectra are aligned in practice. A measured spectrum counts from the sample's Fermi level, and so lies several eV lower, so it's the distances between the lines here, the substrate's included, that compare with one. A shift is this line less the other, so that a positive one is a higher binding energy. Its initial-state part is the change in the depth of the shell's Kohn–Sham level without a hole, and its final-state part is the rest, which is negative where the hole is better screened. Satellites, multiplets and vibrations are left out.", "method": "Plane-wave PAW DFT in VASP 6.6.1, in r²SCAN, HSE06 and PBEsol, all on that one structure, with a cutoff of 450 eV, real-space projectors, Gaussian smearing of 0.05 eV, a shifted 2×2 mesh, and the Coulomb kernel cut off across the vacuum. The PAW files are Si_GW, Ge_d, H and N_GW. Each energy is the difference of two self-consistent total energies, with and without the hole (ΔSCF). The hole is spherical and has no spin, and the rest of the core is frozen. The runs have no spin. The electron leaves the slab. Our own classical correction turns the thin slab, with a hole in every cell, into a thick solid with one hole. It treats the hole as a charge in a layered dielectric (after Komsa and Pasquarello, Phys. Rev. Lett. 110, 095505, 2013), whose permittivity is the slab's own answer to a field in r²SCAN. With a hole the bands' fillings are held, with few or no empty bands, so VASP's warnings of too few bands and of their order are expected. The energy is minimised until a step gains under 3 meV, or for at most 16 steps (twice, if those still gain over 30), in PBEsol from the ground state's orbitals, and then in each other functional from the last one's. That aims at the state which grows out of the ground state, though where the hole pulls an empty level down, electrons can drift into it. Ge's 3d shell is in the valence, so a hole in its 3p shell stands in for one in 3d. HSE06 took one point of that mesh, plus r²SCAN's change from there to the whole mesh. Charges are Bader's, from critic2, and count the hole's own. They're only a rough guide to a shift, since a hole makes its atom's basin swell, and the border between two atoms of one element moves easily. So a species' gain of Bader electrons overstates what the hole draws from the slab, most of all where its atom is bonded to the surface. A bond here is a distance within about 0.4 Å of the sum of two covalent radii.", "scale": "The calculation gives only differences, so each functional is made to match one measured line of each element, which no shift depends on: Si 2p3/2 at 107.1 eV in SiH4 gas (our estimate from the 107.3 eV that Ozaki et al., 2016 give for Si 2p, which we take for the doublet's centre); N 1s at 405.52 eV in NH3 gas (as given by Jana and Herbert, 2023); Ge 3d5/2 at 36.85 eV in GeH4 gas (our estimate from the unresolved doublet's 36.9 eV in Perry and Jolly, 1973, on a later calibration).", "known_errors": "Our lab check was on bare and ended faces of Si, Ge, diamond and SiC, small organic molecules on Si and Ge, and bare III–V faces. r²SCAN missed 31 measured shifts between two lines of one element in one sample by 0.12 eV on average, or 25% of their mean size (HSE06 by 0.12 eV and PBEsol by 0.14 eV), and by 0.6 at most, and had the right sign in 24 of the 25 of 0.2 eV or more. It missed 6 distances between lines of unlike elements by 0.17 eV on average, or 0.06% (HSE06 by 0.16 eV and PBEsol by 0.24 eV), and by 0.3 at most. In a change of those from one species or surface to another it missed by 0.23 eV, or 25% of the changes' mean size. That met our own marks. It had no case like this one, with such a species on this sort of substrate, so these values' errors may be larger. On the molecules by which we chose the PAW files, r²SCAN's shifts differed on average from those of all-electron PySCF, whose whole core relaxes, by 0.18 eV for Si (7%; 6 molecules; 0.11 eV in the final-state part alone), 0.04 eV for N (1%; 8 molecules; 0.02 eV in the final-state part alone) and 0.04 eV for Ge (1%; 5 molecules; 0.10 eV in the final-state part alone). In tests on a few insulators and semiconductors, a line moved by 0.03 eV on average and 0.16 at most with the holes twice as far apart, at the same coverage (21 holes, in PBEsol); by 0.03 eV on average and 0.10 at most with a thicker slab (9 holes, in PBEsol); by 0.01 eV on average and 0.08 at most with a finer k-mesh (15 holes, in PBEsol); by 0.03 eV on average and 0.13 at most with a cutoff of 600 eV and exact projectors (9 holes, in r²SCAN). Between our thin slabs of one compound, the distance of the substrate's own lines from each other varies by up to about 0.4 eV (0.7 in SrTiO₃). No shift of a surface species from a free molecule was checked against measurements, and such a one also has the error of the face's vacuum level. The lines are for this coverage, and include the field of the species in the other cells. In three PBEsol tests outside metals, a quarter of the coverage moved a line by 0.14 to 0.37 eV, or 14 to 27% of the species' change to the vacuum level. A line also depends on its structure: bonds 0.02 Å shorter moved one molecule's Hf 4f by 0.22 eV.", "substrate": {"about": "Its own lines are of a hole on one atom near the clean slab's middle, which is only 4 Å under its outermost atoms, moved by their initial-state shifts to the mean of that element's atoms there.", "binding_energy_eV": {"Si 2p3/2": {"r²SCAN": 104.21, "HSE06": 104.23, "PBEsol": 104.29}, "Ge 3d5/2": {"r²SCAN": 33.92, "HSE06": 33.94, "PBEsol": 33.93}}, "standard_deviation_of_those_atoms'_levels_in_r²SCAN_eV": {"Si": 0.13, "Ge": 0.08}, "electronic_permittivity_in_the_slab's_middle_in_r²SCAN": 13.6, "change_of_the_vacuum_level_from_the_clean_face's_in_r²SCAN_eV": -0.85}, "lines": [{"line": "Si 2p3/2", "atom": "Si1", "which_is": "Si in SiH3(NSi2H6), bonded to 3 H and N", "atoms_like_it_with_itself": 3, "bond_lengths_ang": {"H": [1.47, 1.48, 1.48], "N": [1.82]}, "height_over_the_clean_face's_outermost_heavy_atom_ang": 2.4, "binding_energy_eV": {"r²SCAN": 106.65, "HSE06": 106.65, "PBEsol": 106.44}, "shifts": [{"from": "the substrate's own line", "eV": {"r²SCAN": 2.44, "HSE06": 2.42, "PBEsol": 2.15}, "initial-state_part_in_r²SCAN_eV": 1.01, "final-state_part_in_r²SCAN_eV": 1.43}, {"from": "free SiH3(NSi2H6)'s Si bonded to 3 H and N", "eV": {"r²SCAN": -0.51, "HSE06": -0.51, "PBEsol": -0.67}, "initial-state_part_in_r²SCAN_eV": 1.46, "final-state_part_in_r²SCAN_eV": -1.97}], "in_r²SCAN": {"bader_charge_without_and_with_the_hole_e": [2.68, 1.91], "species'_gain_of_bader_electrons_with_the_hole": 0.31, "range_of_the_like_atoms'_initial-state_shifts_from_this_one_eV": [-0.08, 0.03], "correction_for_the_hole's_images_already_included_eV": 2.74}}, {"line": "N 1s", "atom": "N2", "which_is": "N in SiH3(NSi2H6), bonded to 3 Si, and to Si of the surface", "atoms_like_it_with_itself": 1, "bond_lengths_ang": {"Si": [1.82, 1.82, 1.84], "surface Si": [1.97]}, "height_over_the_clean_face's_outermost_heavy_atom_ang": 1.3, "binding_energy_eV": {"r²SCAN": 404.15, "HSE06": 404.14, "PBEsol": 404.1}, "shifts": [{"from": "free SiH3(NSi2H6)'s N bonded to 3 Si", "eV": {"r²SCAN": 0.28, "HSE06": 0.27, "PBEsol": 0.09}, "initial-state_part_in_r²SCAN_eV": 2.53, "final-state_part_in_r²SCAN_eV": -2.25}], "in_r²SCAN": {"bader_charge_without_and_with_the_hole_e": [-2.36, -1.81], "species'_gain_of_bader_electrons_with_the_hole": 0.29, "correction_for_the_hole's_images_already_included_eV": 2.61}}, {"line": "Si 2p3/2", "atom": "Si3", "which_is": "surface Si bonded to Si and 2 Ge, and to N of the species", "atoms_like_it_with_itself": 1, "bond_lengths_ang": {"Si": [2.39], "Ge": [2.44, 2.51], "species N": [1.97]}, "height_over_the_clean_face's_outermost_heavy_atom_ang": -0.5, "binding_energy_eV": {"r²SCAN": 104.97, "HSE06": 105.02, "PBEsol": 104.99}, "shifts": [{"from": "the substrate's own line", "eV": {"r²SCAN": 0.76, "HSE06": 0.8, "PBEsol": 0.7}, "initial-state_part_in_r²SCAN_eV": 0.66, "final-state_part_in_r²SCAN_eV": 0.1}], "in_r²SCAN": {"bader_charge_without_and_with_the_hole_e": [0.45, -0.23], "correction_for_the_hole's_images_already_included_eV": 2.35}}], "agreement_of_the_functionals": {"shifts_whose_sign_they_agree_on": 3, "shifts_whose_sign_they_disagree_on": 0, "other_shifts_within_0.1_eV_of_zero_in_one_or_more": 1, "their_mean_span": "0.19 eV, or 19% of the shifts' mean size"}, "clean_face's_top_atoms'_binding_energies_in_r²SCAN_eV": ["Si bonded to 3 Ge, 0.9 Å deep: 104.36", "Si bonded to Si and 2 Ge, 0.9 Å deep: 104.31", "Si bonded to 2 Si and Ge, 0.9 Å deep: 104.28", "Si bonded to Si and 3 Ge, 1.6 Å deep: 104.17"], "structure": {"about": "In Å, with z along the outward normal. The atoms with lines are numbered, and the rest of the species and the slab's nearest atoms follow.", "cell_ang": [[11.067, 0.0, 0.0], [0.0, 11.067, 0.0], [0.0, 0.0, 24.0]], "atoms": ["Si1 0.00 0.00 0.00", "N2 -1.49 -0.12 -1.03", "Si3 -1.08 -0.74 -2.86", "H -0.04 -1.17 0.91", "H -0.15 1.26 0.77", "H 1.22 -0.02 -0.81", "Si -2.49 1.41 -1.23", "Si -2.60 -1.30 -0.21", "H -1.57 2.53 -1.51", "H -3.36 1.03 -2.34", "H -3.19 1.56 0.07", "H -2.57 -0.97 1.24", "H -3.94 -1.04 -0.75", "H -2.06 -2.65 -0.46", "Si -0.22 1.16 -4.03", "Ge -3.09 -1.69 -3.87", "Ge 0.68 -2.46 -2.38", "Ge -4.93 3.24 -2.48", "Ge -9.64 2.21 -2.49", "Ge -5.83 1.39 -3.91", "Ge -4.14 -3.52 -2.47", "Si -7.96 0.62 -3.27", "Ge -4.51 -0.21 -5.26", "Si -3.22 4.03 -4.09", "Si 0.99 -0.16 -5.54", "Ge -1.76 -2.93 -5.51"]}, "run_times": ["the ground state of a slab in VASP, in PBEsol and then r²SCAN, with its answer to a field (85 atoms): 1,222 s on 16 vCPUs (Intel Xeon).", "the ground state of a slab in VASP, in PBEsol and then r²SCAN and then HSE06 (85 atoms): 1,298 s on 16 vCPUs (Intel Xeon).", "a core hole of a slab in VASP, in PBEsol and then r²SCAN, 3 runs (85 atoms): 399 to 474 s each on 16 vCPUs (AMD EPYC, Intel Xeon).", "a core hole of a slab in VASP, in PBEsol and then r²SCAN and then HSE06, 3 runs (85 atoms): 850 to 1,140 s each on 16 vCPUs (AMD EPYC)."]}